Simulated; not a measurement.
{"formula": "Y4Ni2Ru", "space_group": "C2/m", "property": "electric field gradients and quadrupole couplings", "method": {"name": "r²SCAN", "program": "our DFT code", "known_error": "In our tests on 74 crystals, 83 quadrupole couplings of various elements lay typically 10% from the measured ones, and within 25% four times in five, though small ones can be far off."}, "notes": ["The gradients are for atoms at rest. Vzz is the tensor's principal value of largest size. A coupling is the size of eQVzz/h, for the isotope's tabulated quadrupole moment Q (Stone, IAEA, INDC(NDS)-0833, 2021). A site's number counts its element's sites in the structure's order.", "The gradient at Ni is less sure than the known error says. In our repeats of gradients over 0.3 × 10²¹ V/m² that passed our other checks, our DFT code's and VASP's sizes differed by over a quarter at 17 of 48 sites of Ni and 12 of 44 of Ir, against 4% of all others."], "caution": "Some of these results are doubtful; see the notes after them.", "values": {"sites": {"Y1": {"Vzz_1e21_V_per_m2": -5.09, "asymmetry": 0.78}, "Y2": {"Vzz_1e21_V_per_m2": -6.15, "asymmetry": 0.82}, "Ni": {"Vzz_1e21_V_per_m2": 2.29, "asymmetry": 0.87, "Vzz_axis": "along b", "isotope": "61Ni", "quadrupole_coupling_size_MHz": 8.96, "highest_NQR_line_MHz": 5.01}, "Ru": {"Vzz_1e21_V_per_m2": -7.91, "asymmetry": 0.82, "isotope": "101Ru", "quadrupole_coupling_size_MHz": 88.0, "highest_NQR_line_MHz": 24.0}}}, "structure": {"cell": {"a": 10.739, "b": 4.237, "c": 8.496, "beta": 125.87}, "sites": [["Y", "4i", 0.082, 0, 0.3702], ["Y", "4i", 0.3094, 0, 0.9047], ["Ni", "4i", 0.3659, 0, 0.3623], ["Ru", "2a", 0, 0, 0]], "relaxed_in": "r²SCAN", "starting_structure": "a calculated one from the Alexandria database"}, "ground_state": {"method": "r²SCAN", "program": "our DFT code", "energy_above_hull_meV_per_atom": 91, "magnetic_order": "none"}, "notes_on_the_results": {"notes": ["By Löwdin's projections, Ni's d orbitals hold 8.89 electrons, and dxy + dx²−y² − (dxz + dyz)/2 − dz² is −0.03, with z along the axis of Vzz. These counts move charge from anions to cations, so they compare only between sites with like neighbours, and to about 0.03 electron. A positive imbalance makes Vzz more positive, but uneven p orbitals, which aren't counted, often outweigh it.", "At Y1, Y2 and Ru, a coarser mesh of k-points may change the gradient by up to a quarter, or by 0.04 × 10²¹ V/m² where it is small.", "Where the asymmetry is near 1, Vzz's sign and axis say little."]}, "run_times": {"this_property": ["Our DFT code, r²SCAN single point with electric field gradients, 2 runs (7 atoms): 11 s (1,296 k-points) and 42 s (2,560 k-points) on 16 vCPUs.", "Our DFT code, r²SCAN single point (7 atoms, 576 k-points): 14 s on 16 vCPUs (Intel Xeon).", "Together these used 18 vCPU-minutes."]}}